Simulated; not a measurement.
{"pair": "Na–Y", "atomic_numbers": [11, 39], "series": ["Short-range repulsion between Na and another atom", "Short-range repulsion between Y and another atom"], "about": "The energy of two neutral atoms as they're pushed together, over that of the separate atoms in the same method. It sets how an ion scatters and slows in plasma etching, sputtering and implantation. Each value is that of the lowest electronic state found with the nuclei at rest. A real collision can be too fast to stay in that state, and can eject electrons, and in a solid the neighbours change the last few eV.", "method": "All-electron calculations in PySCF, spin-unrestricted, with scalar relativity (spin-free X2C), Gaussian nuclei, density fitting and no spin–orbit coupling. The basis is Dyall's uncontracted all-electron triple-zeta one, to which we added even-tempered diffuse functions, and d and f functions in its gaps. It has no counterpoise correction. Of the functionals, r²SCAN is the main one, and only ωB97M-V has a term for dispersion.", "search": "At each distance r²SCAN searched the spins and the numbers of filled σ, π, δ and φ orbitals, in the like double-zeta basis, with real orbitals and the symmetry C2v. It moved one electron at a time, tried the neighbouring distances' configurations and orbitals, and tried opposite spins on the two atoms. The other methods ranked up to twelve of its configurations within 2 eV of its lowest, in that basis. Its own lowest few and each of theirs were then run in the triple-zeta basis, where each method gives its lowest. They all start from r²SCAN's orbitals, so they can miss a state that it puts higher or lacks, as where Hartree–Fock would part the two spins further, or slide into another of the same symmetry. No solution's stability was tested, so one may be a saddle point, and too high. For each free atom, up to eight within 2 eV were run in every method. A d-block atom was also run from every high-spin filling of its s and d orbitals, and of their hybrids. Under about 100 eV, Hartree–Fock then made a like search of its own for the pair, and gives the lower of its two results. MP2 and CCSD(T) weren't run on that search's states.", "correlated_methods": "CCSD(T) is unrestricted MP2 in the triple-zeta basis, plus the difference between CCSD(T) and MP2 in the double-zeta one, without its highest empty orbitals. For the pair it's the lowest over the configurations that are lowest in r²SCAN, ωB97M-V or MP2. A run with an amplitude over 0.6 has broken down, and isn't counted, for the pair or for an atom. CCSD(T) also needs the same Hartree–Fock determinant in both bases. So under 100 eV it isn't given where a jump in the difference between their MP2 correlation energies suggests otherwise, as at about 0.2% of points. MP2 and CCSD(T) correlate the outer 30 of the 50 electrons, and are given only at distances where a gap still lies between those and the rest. In MP2 tests of four heavy pairs that freeze shallow shells, that raised the repulsion by up to 4% at 20 to 110 eV, and by up to 16% at a few eV.", "formulas": "ZBL, Kr–C and Molière aren't calculations of this pair. They're the general screened Coulomb formulas that simulators of sputtering and implantation use, with the last two on Firsov's screening length, as in SDTrimSP's manual (Mutzke et al., report IPP 2019-02).", "numerical_checks": "A sample of 89 pairs was searched again, about twice as widely. Atoms with open d shells are the hardest to search, and there is one such atom in 39 of those pairs, and two in 14. Of the sample's 1845 distances, the second search was over 0.05 eV lower at 5 (at worst by 0.08 eV, for Mg–La at 2.2 Å, or 4% of its energy of 2.11 eV), and the first at 4 (at worst by 0.12 eV, for Br–Zr at 2 Å, or 7.1% of its energy of -1.67 eV). At 24 test geometries of 12 pairs, a much finer grid, exact integrals on the same density, and dropping fewer nearly dependent functions each moved r²SCAN's repulsion by at most 0.004 eV, and at most 0.7%.", "lab_check": "This sort of pair hasn't been checked against measurements, which we have only for pairs of noble gases. Pairs of noble gases missed our check against 26 curves of 14 pairs, which were fitted to the scattering of fast beams between 1954 and 1974, and mostly come from one review (Leonas, Sov. Phys. Usp. 15, 266 (1973)). At the middles of those curves, from 0.4 to 78 eV, r²SCAN's closest approach is off by a mean 5.4% (the mark was 5%, the signed mean is +3.7% and the worst 13%), CCSD(T)'s by 5.4% and the ZBL formula's by 9.7%. In its changes between pairs, of a mean 0.61 Å, r²SCAN is off by 21% (the mark was a third), with the right sign in 219 of the 222 over 0.1 Å.", "free_atoms_in_r²SCAN": {"Na": {"spin": 1, "highest_filled_level_eV": -3.11}, "Y": {"spin": 1, "highest_filled_level_eV": -3.2}}, "energies_eV": [{"distance_Å": 0.2, "r²SCAN": 8174.7, "LDA": 8159.9, "PBE0": 8172.6, "ωB97M-V": 8176.0, "Hartree–Fock": 8186.7, "ZBL": 8020.0, "Kr–C": 8015.4, "Molière": 7761.5}, {"distance_Å": 0.25, "r²SCAN": 5109.5, "LDA": 5097.6, "PBE0": 5107.8, "ωB97M-V": 5110.6, "Hartree–Fock": 5119.7, "ZBL": 4985.0, "Kr–C": 5034.2, "Molière": 4964.1}, {"distance_Å": 0.3, "r²SCAN": 3337.4, "LDA": 3327.2, "PBE0": 3335.7, "ωB97M-V": 3337.9, "Hartree–Fock": 3345.0, "MP2": 3339.2, "CCSD(T)": 3339.9, "ZBL": 3276.8, "Kr–C": 3344.9, "Molière": 3388.7}, {"distance_Å": 0.35, "r²SCAN": 2276.2, "LDA": 2267.2, "PBE0": 2274.6, "ωB97M-V": 2276.6, "Hartree–Fock": 2282.4, "MP2": 2277.3, "CCSD(T)": 2277.8, "ZBL": 2244.9, "Kr–C": 2312.5, "Molière": 2421.8}, {"distance_Å": 0.4, "r²SCAN": 1618.1, "LDA": 1609.9, "PBE0": 1616.8, "ωB97M-V": 1618.5, "Hartree–Fock": 1624.2, "MP2": 1619.0, "CCSD(T)": 1619.6, "ZBL": 1588.6, "Kr–C": 1647.4, "Molière": 1789.0}, {"distance_Å": 0.45, "r²SCAN": 1191.3, "LDA": 1183.9, "PBE0": 1190.3, "ωB97M-V": 1191.8, "Hartree–Fock": 1197.7, "MP2": 1192.3, "CCSD(T)": 1193.0, "ZBL": 1153.9, "Kr–C": 1201.9, "Molière": 1353.9}, {"distance_Å": 0.5, "r²SCAN": 896.5, "LDA": 889.8, "PBE0": 895.7, "ωB97M-V": 897.0, "Hartree–Fock": 903.3, "MP2": 897.4, "CCSD(T)": 898.1, "ZBL": 856.3, "Kr–C": 894.3, "Molière": 1043.3}, {"distance_Å": 0.6, "r²SCAN": 512.6, "LDA": 508.0, "PBE0": 512.2, "ωB97M-V": 513.4, "Hartree–Fock": 516.7, "MP2": 513.0, "CCSD(T)": 513.5, "ZBL": 496.3, "Kr–C": 519.2, "Molière": 643.9}, {"distance_Å": 0.7, "r²SCAN": 299.1, "LDA": 295.9, "PBE0": 298.9, "ωB97M-V": 299.9, "Hartree–Fock": 301.6, "MP2": 299.6, "CCSD(T)": 299.5, "ZBL": 302.9, "Kr–C": 316.9, "Molière": 411.5}, {"distance_Å": 0.8, "r²SCAN": 184.8, "LDA": 182.0, "PBE0": 184.4, "ωB97M-V": 185.1, "Hartree–Fock": 186.8, "MP2": 185.2, "CCSD(T)": 184.9, "ZBL": 192.2, "Kr–C": 201.0, "Molière": 269.3}, {"distance_Å": 0.9, "r²SCAN": 121.0, "LDA": 118.5, "PBE0": 120.7, "ωB97M-V": 121.3, "Hartree–Fock": 123.2, "MP2": 121.5, "CCSD(T)": 121.3, "ZBL": 125.6, "Kr–C": 131.4, "Molière": 179.2}, {"distance_Å": 1.0, "r²SCAN": 82.68, "LDA": 80.54, "PBE0": 82.53, "ωB97M-V": 82.99, "Hartree–Fock": 85.08, "MP2": 83.39, "CCSD(T)": 83.18, "ZBL": 84.04, "Kr–C": 87.86, "Molière": 120.8}, {"distance_Å": 1.1, "r²SCAN": 57.7, "LDA": 55.76, "PBE0": 57.62, "ωB97M-V": 58.01, "Hartree–Fock": 60.2, "MP2": 58.44, "CCSD(T)": 58.28, "ZBL": 57.38, "Kr–C": 59.84, "Molière": 82.31}, {"distance_Å": 1.2, "r²SCAN": 40.46, "LDA": 38.74, "PBE0": 40.43, "ωB97M-V": 40.77, "Hartree–Fock": 42.88, "MP2": 41.16, "CCSD(T)": 41.03, "ZBL": 39.87, "Kr–C": 41.34, "Molière": 56.54}, {"distance_Å": 1.3, "r²SCAN": 28.43, "LDA": 26.96, "PBE0": 28.45, "ωB97M-V": 28.74, "Hartree–Fock": 30.61, "MP2": 29.1, "CCSD(T)": 28.96, "ZBL": 28.14, "Kr–C": 28.88, "Molière": 39.11}, {"distance_Å": 1.4, "r²SCAN": 19.97, "LDA": 18.84, "PBE0": 20.07, "ωB97M-V": 20.41, "Hartree–Fock": 21.89, "MP2": 20.61, "CCSD(T)": 20.54, "ZBL": 20.14, "Kr–C": 20.37, "Molière": 27.22}, {"distance_Å": 1.5, "r²SCAN": 14.02, "LDA": 12.99, "PBE0": 14.09, "ωB97M-V": 14.37, "Hartree–Fock": 15.77, "MP2": 14.63, "CCSD(T)": 14.48, "ZBL": 14.61, "Kr–C": 14.47, "Molière": 19.04}, {"distance_Å": 1.6, "r²SCAN": 9.76, "LDA": 8.906, "PBE0": 9.854, "ωB97M-V": 10.1, "Hartree–Fock": 11.3, "MP2": 10.46, "CCSD(T)": 10.2, "ZBL": 10.72, "Kr–C": 10.34, "Molière": 13.37}, {"distance_Å": 1.8, "r²SCAN": 4.854, "LDA": 4.281, "PBE0": 5.0, "ωB97M-V": 5.215, "Hartree–Fock": 6.07, "MP2": 5.62, "CCSD(T)": 5.296, "ZBL": 5.968, "Kr–C": 5.359, "Molière": 6.677}, {"distance_Å": 2.0, "r²SCAN": 2.488, "LDA": 2.092, "PBE0": 2.656, "ωB97M-V": 2.871, "Hartree–Fock": 3.479, "MP2": 3.272, "CCSD(T)": 2.927, "ZBL": 3.451, "Kr–C": 2.819, "Molière": 3.375}, {"distance_Å": 2.2, "r²SCAN": 1.245, "LDA": 0.951, "PBE0": 1.413, "ωB97M-V": 1.649, "Hartree–Fock": 2.08, "MP2": 2.023, "CCSD(T)": 1.672, "ZBL": 2.06, "Kr–C": 1.499, "Molière": 1.723}, {"distance_Å": 2.4, "r²SCAN": 0.546, "LDA": 0.306, "PBE0": 0.701, "ωB97M-V": 0.961, "Hartree–Fock": 1.262, "MP2": 1.306, "CCSD(T)": 0.953, "ZBL": 1.263, "Kr–C": 0.805, "Molière": 0.887}, {"distance_Å": 2.6, "r²SCAN": 0.153, "LDA": -0.052, "PBE0": 0.296, "ωB97M-V": 0.553, "Hartree–Fock": 0.775, "MP2": 0.9, "CCSD(T)": 0.543, "ZBL": 0.79, "Kr–C": 0.435, "Molière": 0.46}, {"distance_Å": 2.8, "r²SCAN": -0.041, "LDA": -0.356, "PBE0": 0.052, "ωB97M-V": 0.147, "Hartree–Fock": 0.509, "MP2": 0.34, "CCSD(T)": 0.122, "ZBL": 0.503, "Kr–C": 0.237, "Molière": 0.24}, {"distance_Å": 3.0, "r²SCAN": -0.211, "LDA": -0.535, "PBE0": -0.176, "ωB97M-V": -0.09, "Hartree–Fock": 0.344, "MP2": 0.081, "CCSD(T)": -0.092, "ZBL": 0.324, "Kr–C": 0.129, "Molière": 0.126}], "closest_approach": {"about": "The turning point of a head-on collision with that energy in the centre-of-mass frame, by interpolating each method's energies.", "values": [{"energy_eV": 1, "distance_Å": {"r²SCAN": 2.258, "LDA": 2.188, "PBE0": 2.302, "ωB97M-V": 2.385, "Hartree–Fock": 2.493, "MP2": 2.555, "CCSD(T)": 2.383, "ZBL": 2.498, "Kr–C": 2.33, "Molière": 2.364}, "formulas'_errors_in_%_of_r²SCAN's_distance": {"ZBL": 10.7, "Kr–C": 3.2, "Molière": 4.7}, "of_the_methods_but_Hartree–Fock": {"spread_in_%_of_r²SCAN's_distance": 16.2, "against_ZBL": "they disagree on the sign"}}, {"energy_eV": 3, "distance_Å": {"r²SCAN": 1.944, "LDA": 1.9, "PBE0": 1.961, "ωB97M-V": 1.985, "Hartree–Fock": 2.056, "MP2": 2.034, "CCSD(T)": 1.991, "ZBL": 2.053, "Kr–C": 1.98, "Molière": 2.035}, "formulas'_errors_in_%_of_r²SCAN's_distance": {"ZBL": 5.6, "Kr–C": 1.9, "Molière": 4.7}, "of_the_methods_but_Hartree–Fock": {"spread_in_%_of_r²SCAN's_distance": 6.9, "against_ZBL": "all stop the atoms closer together"}}, {"energy_eV": 10, "distance_Å": {"r²SCAN": 1.593, "LDA": 1.569, "PBE0": 1.596, "ωB97M-V": 1.603, "Hartree–Fock": 1.638, "MP2": 1.614, "CCSD(T)": 1.606, "ZBL": 1.623, "Kr–C": 1.61, "Molière": 1.683}, "formulas'_errors_in_%_of_r²SCAN's_distance": {"ZBL": 1.9, "Kr–C": 1.1, "Molière": 5.6}, "of_the_methods_but_Hartree–Fock": {"spread_in_%_of_r²SCAN's_distance": 2.8, "against_ZBL": "all stop the atoms closer together"}}, {"energy_eV": 30, "distance_Å": {"r²SCAN": 1.285, "LDA": 1.27, "PBE0": 1.285, "ωB97M-V": 1.288, "Hartree–Fock": 1.306, "MP2": 1.291, "CCSD(T)": 1.29, "ZBL": 1.281, "Kr–C": 1.289, "Molière": 1.373}, "formulas'_errors_in_%_of_r²SCAN's_distance": {"ZBL": -0.3, "Kr–C": 0.4, "Molière": 6.9}, "of_the_methods_but_Hartree–Fock": {"spread_in_%_of_r²SCAN's_distance": 1.6, "against_ZBL": "they disagree on the sign"}}, {"energy_eV": 100, "distance_Å": {"r²SCAN": 0.949, "LDA": 0.943, "PBE0": 0.948, "ωB97M-V": 0.95, "Hartree–Fock": 0.955, "MP2": 0.951, "CCSD(T)": 0.95, "ZBL": 0.956, "Kr–C": 0.967, "Molière": 1.049}, "formulas'_errors_in_%_of_r²SCAN's_distance": {"ZBL": 0.7, "Kr–C": 1.9, "Molière": 10.5}, "of_the_methods_but_Hartree–Fock": {"spread_in_%_of_r²SCAN's_distance": 0.8, "against_ZBL": "all stop the atoms closer together"}}, {"energy_eV": 300, "distance_Å": {"r²SCAN": 0.699, "LDA": 0.697, "PBE0": 0.699, "ωB97M-V": 0.7, "Hartree–Fock": 0.701, "MP2": 0.7, "CCSD(T)": 0.7, "ZBL": 0.702, "Kr–C": 0.712, "Molière": 0.774}, "formulas'_errors_in_%_of_r²SCAN's_distance": {"ZBL": 0.4, "Kr–C": 1.8, "Molière": 10.7}, "of_the_methods_but_Hartree–Fock": {"spread_in_%_of_r²SCAN's_distance": 0.4, "against_ZBL": "all stop the atoms closer together"}}, {"energy_eV": 1000, "distance_Å": {"r²SCAN": 0.4807, "LDA": 0.4794, "PBE0": 0.4805, "ωB97M-V": 0.4808, "Hartree–Fock": 0.4819, "MP2": 0.4808, "CCSD(T)": 0.481, "ZBL": 0.4736, "Kr–C": 0.4808, "Molière": 0.508}, "formulas'_errors_in_%_of_r²SCAN's_distance": {"ZBL": -1.5, "Kr–C": 0.0, "Molière": 5.8}, "of_the_methods_but_Hartree–Fock": {"spread_in_%_of_r²SCAN's_distance": 0.3, "against_ZBL": "all stop the atoms farther apart"}}, {"energy_eV": 3000, "distance_Å": {"r²SCAN": 0.3134, "LDA": 0.313, "PBE0": 0.3133, "ωB97M-V": 0.3134, "Hartree–Fock": 0.3137, "MP2": 0.3134, "CCSD(T)": 0.3134, "ZBL": 0.3112, "Kr–C": 0.3143, "Molière": 0.3175}, "formulas'_errors_in_%_of_r²SCAN's_distance": {"ZBL": -0.7, "Kr–C": 0.3, "Molière": 1.3}, "of_the_methods_but_Hartree–Fock": {"spread_in_%_of_r²SCAN's_distance": 0.1, "against_ZBL": "all stop the atoms farther apart"}}]}, "momentum_transfer_cross_section": {"about": "The classical scattering integral of 1 − cos θ over the impact area, at that energy in the centre-of-mass frame, by our own quadrature. A calculated curve counts only where it's positive, so the pair's attraction is left out. The nuclear stopping is the energy that the moving atom loses to one at rest, integrated over the impact area, and so is that area times half its loss in a head-on collision. It's for the elements' mean masses, and leaves out electronic stopping.", "values": [{"energy_eV": 100, "area_Å²": {"r²SCAN": 3.47, "LDA": 3.41, "PBE0": 3.46, "ωB97M-V": 3.47, "Hartree–Fock": 3.53, "MP2": 3.48, "CCSD(T)": 3.48, "ZBL": 3.45, "Kr–C": 3.53, "Molière": 4.11}, "formulas'_errors_in_%_of_r²SCAN's_area": {"ZBL": -0.5, "Kr–C": 1.9, "Molière": 18.5}, "nuclear_stopping": {"Na on Y": {"energy_in_the_laboratory_eV": 126, "eV_Å²": {"r²SCAN": 142.0, "ZBL": 142.0}}, "Y on Na": {"energy_in_the_laboratory_eV": 487, "eV_Å²": {"r²SCAN": 551.0, "ZBL": 549.0}}}}, {"energy_eV": 300, "area_Å²": {"r²SCAN": 1.9, "LDA": 1.88, "PBE0": 1.9, "ωB97M-V": 1.9, "Hartree–Fock": 1.91, "MP2": 1.9, "CCSD(T)": 1.9, "ZBL": 1.93, "Kr–C": 1.98, "Molière": 2.35}, "formulas'_errors_in_%_of_r²SCAN's_area": {"ZBL": 1.6, "Kr–C": 4.4, "Molière": 23.8}, "nuclear_stopping": {"Na on Y": {"energy_in_the_laboratory_eV": 378, "eV_Å²": {"r²SCAN": 234.0, "ZBL": 238.0}}, "Y on Na": {"energy_in_the_laboratory_eV": 1460, "eV_Å²": {"r²SCAN": 906.0, "ZBL": 920.0}}}}, {"energy_eV": 1000, "area_Å²": {"r²SCAN": 0.942, "LDA": 0.937, "PBE0": 0.941, "ωB97M-V": 0.942, "Hartree–Fock": 0.945, "MP2": 0.942, "CCSD(T)": 0.942, "ZBL": 0.922, "Kr–C": 0.95, "Molière": 1.1}, "formulas'_errors_in_%_of_r²SCAN's_area": {"ZBL": -2.1, "Kr–C": 0.9, "Molière": 16.6}, "nuclear_stopping": {"Na on Y": {"energy_in_the_laboratory_eV": 1259, "eV_Å²": {"r²SCAN": 387.0, "ZBL": 379.0}}, "Y on Na": {"energy_in_the_laboratory_eV": 4867, "eV_Å²": {"r²SCAN": 1500.0, "ZBL": 1460.0}}}}, {"energy_eV": 3000, "area_Å²": {"r²SCAN": 0.429, "LDA": 0.427, "PBE0": 0.429, "ωB97M-V": 0.429, "Hartree–Fock": 0.43, "MP2": 0.429, "CCSD(T)": 0.429, "ZBL": 0.422, "Kr–C": 0.433, "Molière": 0.464}, "formulas'_errors_in_%_of_r²SCAN's_area": {"ZBL": -1.7, "Kr–C": 0.9, "Molière": 8.2}, "nuclear_stopping": {"Na on Y": {"energy_in_the_laboratory_eV": 3776, "eV_Å²": {"r²SCAN": 529.0, "ZBL": 520.0}}, "Y on Na": {"energy_in_the_laboratory_eV": 14602, "eV_Å²": {"r²SCAN": 2040.0, "ZBL": 2010.0}}}}]}, "electronic_states": {"about": "In r²SCAN. The screening is the energy as a share of the bare nuclei's repulsion. The spin is the excess of electrons with one spin over those with the other, or 2S. Where S² is well over S(S + 1), the determinant mixes several spin states, and its spin needn't be the true ground state's. Other methods' spins are given where their lowest configuration's differs. A dipole is positive if the second atom's end is. The next configuration's energy is over the lowest's, and is given only where one that was run lies within 1 eV. It has to differ in its numbers of σ, π, δ or φ electrons, or of doubly filled orbitals.", "values": [{"distance_Å": 0.2, "screening": 0.265, "electrons": "22 σ, 20 π, 8 δ", "spin": 0, "S²": 0.0, "highest_filled_level_eV": -4.97, "dipole_D": 2.23, "starts_tried": 4}, {"distance_Å": 0.25, "screening": 0.207, "electrons": "22 σ, 20 π, 8 δ", "spin": 0, "S²": 0.0, "highest_filled_level_eV": -5.13, "dipole_D": 2.57, "starts_tried": 5}, {"distance_Å": 0.3, "screening": 0.162, "electrons": "22 σ, 20 π, 8 δ", "spin": 0, "S²": 0.0, "highest_filled_level_eV": -5.16, "dipole_D": 3.04, "starts_tried": 5}, {"distance_Å": 0.35, "screening": 0.129, "electrons": "22 σ, 20 π, 8 δ", "spin": 0, "S²": 0.0, "highest_filled_level_eV": -4.71, "dipole_D": 3.41, "starts_tried": 8}, {"distance_Å": 0.4, "screening": 0.105, "electrons": "22 σ, 20 π, 8 δ", "spin": 0, "S²": 0.0, "highest_filled_level_eV": -4.51, "dipole_D": 3.63, "starts_tried": 8}, {"distance_Å": 0.45, "screening": 0.0868, "electrons": "22 σ, 20 π, 8 δ", "spin": 0, "S²": 0.0, "highest_filled_level_eV": -4.23, "dipole_D": 3.59, "starts_tried": 12}, {"distance_Å": 0.5, "screening": 0.0726, "electrons": "22 σ, 20 π, 8 δ", "spin": 0, "S²": 0.0, "highest_filled_level_eV": -3.61, "dipole_D": 3.02, "starts_tried": 14}, {"distance_Å": 0.6, "screening": 0.0498, "electrons": "23 σ, 20 π, 7 δ", "spin": 2, "S²": 2.0, "highest_filled_level_eV": -3.11, "dipole_D": 2.02, "spin_in_other_methods": {"LDA": 0, "ωB97M-V": 0, "MP2": 0}, "next_configuration_eV": 0.31, "starts_tried": 17}, {"distance_Å": 0.7, "screening": 0.0339, "electrons": "23 σ, 20 π, 7 δ", "spin": 2, "S²": 2.0, "highest_filled_level_eV": -2.8, "dipole_D": 2.27, "spin_in_other_methods": {"Hartree–Fock": 4}, "next_configuration_eV": 0.33, "starts_tried": 24}, {"distance_Å": 0.8, "screening": 0.0239, "electrons": "24 σ, 20 π, 6 δ", "spin": 2, "S²": 2.14, "highest_filled_level_eV": -3.96, "dipole_D": 2.4, "spin_in_other_methods": {"Hartree–Fock": 4}, "next_configuration_eV": 0.38, "starts_tried": 21}, {"distance_Å": 0.9, "screening": 0.0176, "electrons": "24 σ, 20 π, 6 δ", "spin": 2, "S²": 2.18, "highest_filled_level_eV": -4.01, "dipole_D": 2.15, "spin_in_other_methods": {"Hartree–Fock": 4}, "next_configuration_eV": 0.64, "starts_tried": 21}, {"distance_Å": 1.0, "screening": 0.0134, "electrons": "24 σ, 20 π, 6 δ", "spin": 0, "S²": 1.01, "highest_filled_level_eV": -3.76, "dipole_D": 1.63, "spin_in_other_methods": {"LDA": 2, "PBE0": 2, "ωB97M-V": 2, "Hartree–Fock": 2, "MP2": 2, "CCSD(T)": 2}, "next_configuration_eV": 0.68, "starts_tried": 17}, {"distance_Å": 1.1, "screening": 0.0103, "electrons": "24 σ, 20 π, 6 δ", "spin": 0, "S²": 1.01, "highest_filled_level_eV": -3.28, "dipole_D": 1.34, "spin_in_other_methods": {"LDA": 2, "PBE0": 2, "ωB97M-V": 2, "Hartree–Fock": 2, "MP2": 2, "CCSD(T)": 2}, "next_configuration_eV": 0.68, "starts_tried": 18}, {"distance_Å": 1.2, "screening": 0.00786, "electrons": "24 σ, 20 π, 6 δ", "spin": 0, "S²": 1.01, "highest_filled_level_eV": -2.95, "dipole_D": 1.12, "spin_in_other_methods": {"LDA": 2, "PBE0": 2, "ωB97M-V": 2, "Hartree–Fock": 2, "MP2": 2, "CCSD(T)": 2}, "next_configuration_eV": 0.63, "starts_tried": 20}, {"distance_Å": 1.3, "screening": 0.00598, "electrons": "24 σ, 20 π, 6 δ", "spin": 0, "S²": 1.01, "highest_filled_level_eV": -2.76, "dipole_D": 0.94, "spin_in_other_methods": {"LDA": 2, "PBE0": 2, "ωB97M-V": 2, "Hartree–Fock": 2, "MP2": 2, "CCSD(T)": 2}, "next_configuration_eV": 0.23, "starts_tried": 19}, {"distance_Å": 1.4, "screening": 0.00453, "electrons": "24 σ, 21 π, 5 δ", "spin": 2, "S²": 2.13, "highest_filled_level_eV": -2.69, "dipole_D": 0.84, "next_configuration_eV": 0.16, "starts_tried": 22}, {"distance_Å": 1.5, "screening": 0.0034, "electrons": "24 σ, 21 π, 5 δ", "spin": 2, "S²": 2.13, "highest_filled_level_eV": -2.83, "dipole_D": 0.69, "spin_in_other_methods": {"Hartree–Fock": 0}, "next_configuration_eV": 0.02, "starts_tried": 18}, {"distance_Å": 1.6, "screening": 0.00253, "electrons": "24 σ, 22 π, 4 δ", "spin": 2, "S²": 2.04, "highest_filled_level_eV": -3.01, "dipole_D": 0.16, "next_configuration_eV": 0.21, "starts_tried": 16}, {"distance_Å": 1.8, "screening": 0.00141, "electrons": "24 σ, 22 π, 4 δ", "spin": 2, "S²": 2.06, "highest_filled_level_eV": -3.19, "dipole_D": -0.33, "next_configuration_eV": 0.5, "starts_tried": 15}, {"distance_Å": 2.0, "screening": 0.000805, "electrons": "24 σ, 22 π, 4 δ", "spin": 2, "S²": 2.1, "highest_filled_level_eV": -3.22, "dipole_D": -0.82, "next_configuration_eV": 0.58, "starts_tried": 16}, {"distance_Å": 2.2, "screening": 0.000444, "electrons": "24 σ, 22 π, 4 δ", "spin": 2, "S²": 2.13, "highest_filled_level_eV": -3.12, "dipole_D": -1.25, "next_configuration_eV": 0.52, "starts_tried": 17}, {"distance_Å": 2.4, "screening": 0.000212, "electrons": "24 σ, 22 π, 4 δ", "spin": 2, "S²": 2.15, "highest_filled_level_eV": -2.95, "dipole_D": -1.59, "next_configuration_eV": 0.39, "starts_tried": 16}, {"distance_Å": 2.6, "screening": 6.45e-05, "electrons": "24 σ, 22 π, 4 δ", "spin": 2, "S²": 2.18, "highest_filled_level_eV": -2.79, "dipole_D": -1.92, "next_configuration_eV": 0.23, "starts_tried": 17}, {"distance_Å": 2.8, "screening": -1.86e-05, "electrons": "24 σ, 22 π, 4 δ", "spin": 2, "S²": 2.19, "highest_filled_level_eV": -2.64, "dipole_D": -2.24, "next_configuration_eV": 0.08, "starts_tried": 22}, {"distance_Å": 3.0, "screening": -0.000102, "electrons": "25 σ, 21 π, 4 δ", "spin": 0, "S²": 1.19, "highest_filled_level_eV": -2.83, "dipole_D": -0.54, "spin_in_other_methods": {"LDA": 2, "PBE0": 2, "ωB97M-V": 2, "Hartree–Fock": 2, "MP2": 2, "CCSD(T)": 2}, "next_configuration_eV": 0.07, "starts_tried": 18}]}, "convergence_with_the_basis": [{"distance_Å": 0.3, "r²SCAN_eV": {"double_zeta": 3359.7, "triple_zeta": 3337.4, "quadruple_zeta": 3335.3}, "triple_over_quadruple_in_%": 0.1}, {"distance_Å": 0.7, "r²SCAN_eV": {"double_zeta": 300.7, "triple_zeta": 299.1, "quadruple_zeta": 298.8}, "triple_over_quadruple_in_%": 0.1}, {"distance_Å": 1.3, "r²SCAN_eV": {"double_zeta": 28.64, "triple_zeta": 28.43, "quadruple_zeta": 28.36}, "triple_over_quadruple_in_%": 0.2}, {"distance_Å": 2.0, "r²SCAN_eV": {"double_zeta": 2.47, "triple_zeta": 2.488, "quadruple_zeta": 2.486}, "triple_over_quadruple_in_%": 0.1}], "against_VASP": {"about": "How close VASP's PAW files can come. These are other runs than those above: r²SCAN without spin and with Fermi smearing of 0.3 eV, for the pair and its atoms, so that both codes treat spin and occupations alike. The values are free energies. VASP had its PBE-made files, a cubic box of 11 Å and the stated cutoff. Its error is against PySCF with all electrons, and includes those of its frozen cores, its overlapping spheres, its cutoff and its box, and that of PySCF's basis. The box's reached 3.5% in tests with Cs, at 3 eV. VASP's error is given as a percentage only where the all-electron repulsion is over 3 eV. A null is a run that didn't converge or finish, as VASP's may not where its spheres overlap far.", "values": [{"distance_Å": 0.8, "all_electrons_eV": 184.9, "VASP_eV": {"Na and Y_sv at 400 eV": 30.96, "Na_pv and Y_sv at 400 eV": 190.8, "Na_sv_GW and Y_sv_GW at 900 eV": 237.7}, "error_in_%": {"Na and Y_sv at 400 eV": -83.3, "Na_pv and Y_sv at 400 eV": 3.2, "Na_sv_GW and Y_sv_GW at 900 eV": 28.5}}, {"distance_Å": 0.9, "all_electrons_eV": 121.3, "VASP_eV": {"Na and Y_sv at 400 eV": 22.96, "Na_pv and Y_sv at 400 eV": 122.8, "Na_sv_GW and Y_sv_GW at 900 eV": 151.8}, "error_in_%": {"Na and Y_sv at 400 eV": -81.1, "Na_pv and Y_sv at 400 eV": 1.2, "Na_sv_GW and Y_sv_GW at 900 eV": 25.1}}, {"distance_Å": 1.0, "all_electrons_eV": 83.09, "VASP_eV": {"Na and Y_sv at 400 eV": 22.46, "Na_pv and Y_sv at 400 eV": 87.05, "Na_sv_GW and Y_sv_GW at 900 eV": 97.84}, "error_in_%": {"Na and Y_sv at 400 eV": -73.0, "Na_pv and Y_sv at 400 eV": 4.8, "Na_sv_GW and Y_sv_GW at 900 eV": 17.8}}, {"distance_Å": 1.1, "all_electrons_eV": 58.08, "VASP_eV": {"Na and Y_sv at 400 eV": 26.19, "Na_pv and Y_sv at 400 eV": 65.32, "Na_sv_GW and Y_sv_GW at 900 eV": 63.97}, "error_in_%": {"Na and Y_sv at 400 eV": -54.9, "Na_pv and Y_sv at 400 eV": 12.5, "Na_sv_GW and Y_sv_GW at 900 eV": 10.2}}, {"distance_Å": 1.2, "all_electrons_eV": 40.76, "VASP_eV": {"Na and Y_sv at 400 eV": 28.31, "Na_pv and Y_sv at 400 eV": 46.8, "Na_sv_GW and Y_sv_GW at 900 eV": 42.84}, "error_in_%": {"Na and Y_sv at 400 eV": -30.6, "Na_pv and Y_sv at 400 eV": 14.8, "Na_sv_GW and Y_sv_GW at 900 eV": 5.1}}, {"distance_Å": 1.3, "all_electrons_eV": 28.58, "VASP_eV": {"Na and Y_sv at 400 eV": 24.85, "Na_pv and Y_sv at 400 eV": 31.73, "Na_sv_GW and Y_sv_GW at 900 eV": 29.33}, "error_in_%": {"Na and Y_sv at 400 eV": -13.0, "Na_pv and Y_sv at 400 eV": 11.0, "Na_sv_GW and Y_sv_GW at 900 eV": 2.6}}, {"distance_Å": 1.4, "all_electrons_eV": 20.02, "VASP_eV": {"Na and Y_sv at 400 eV": 18.83, "Na_pv and Y_sv at 400 eV": 21.23, "Na_sv_GW and Y_sv_GW at 900 eV": 20.4}, "error_in_%": {"Na and Y_sv at 400 eV": -6.0, "Na_pv and Y_sv at 400 eV": 6.0, "Na_sv_GW and Y_sv_GW at 900 eV": 1.9}}, {"distance_Å": 1.5, "all_electrons_eV": 14.07, "VASP_eV": {"Na and Y_sv at 400 eV": 13.66, "Na_pv and Y_sv at 400 eV": 14.38, "Na_sv_GW and Y_sv_GW at 900 eV": 14.36}, "error_in_%": {"Na and Y_sv at 400 eV": -2.9, "Na_pv and Y_sv at 400 eV": 2.2, "Na_sv_GW and Y_sv_GW at 900 eV": 2.1}}, {"distance_Å": 1.6, "all_electrons_eV": 9.957, "VASP_eV": {"Na and Y_sv at 400 eV": 9.819, "Na_pv and Y_sv at 400 eV": 9.985, "Na_sv_GW and Y_sv_GW at 900 eV": 10.22}, "error_in_%": {"Na and Y_sv at 400 eV": -1.4, "Na_pv and Y_sv at 400 eV": 0.3, "Na_sv_GW and Y_sv_GW at 900 eV": 2.7}}, {"distance_Å": 1.8, "all_electrons_eV": 5.182, "VASP_eV": {"Na and Y_sv at 400 eV": 5.129, "Na_pv and Y_sv at 400 eV": 5.202, "Na_sv_GW and Y_sv_GW at 900 eV": 5.369}, "error_in_%": {"Na and Y_sv at 400 eV": -1.0, "Na_pv and Y_sv at 400 eV": 0.4, "Na_sv_GW and Y_sv_GW at 900 eV": 3.6}}, {"distance_Å": 2.0, "all_electrons_eV": 2.832, "VASP_eV": {"Na and Y_sv at 400 eV": 2.775, "Na_pv and Y_sv at 400 eV": 2.863, "Na_sv_GW and Y_sv_GW at 900 eV": 2.934}}]}, "run_times": ["a free atom's levels in PySCF, in r²SCAN and then Hartree–Fock, to choose its frozen core, 2 runs (1 atoms): 3 to 4 s each on 16 vCPUs (AMD EPYC).", "all-electron runs of a free atom in PySCF: a search of its configurations in r²SCAN, and then LDA, PBE0, ωB97M-V, Hartree–Fock, MP2 and CCSD(T), 2 runs (1 atoms): 14 to 235 s each on 16 vCPUs (AMD EPYC).", "all-electron runs of the pair at each distance in PySCF: a search of its configurations in r²SCAN, and then LDA, PBE0, ωB97M-V, Hartree–Fock, MP2 and CCSD(T) (2 atoms): 6,116 s on 32 vCPUs (Intel Xeon).", "a search of the pair's configurations, in all-electron Hartree–Fock in PySCF (2 atoms): 1,614 s on 16 vCPUs (AMD EPYC).", "all-electron runs of a free atom in PySCF, from each high-spin filling of its s and d orbitals: r²SCAN, LDA, PBE0, ωB97M-V, Hartree–Fock, MP2 and CCSD(T) (1 atoms): 171 s on 16 vCPUs (AMD EPYC).", "all-electron r²SCAN single points without spin in PySCF, of the pair and its atoms (2 atoms): 50 s on 16 vCPUs (AMD EPYC)."]}